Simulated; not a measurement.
{"formula": "KSnSb", "space_group": "P6_3mc", "property": "band gap", "method": {"name": "HSE06, without phonons or spin–orbit coupling, but for the values that name the coupling", "program": "dft"}, "notes": ["The change that spin–orbit coupling makes to the gap is from HSE06 made self-consistent with it.", "In our tests on 16 gaps under 4 eV, HSE06 with the coupling was 0.2 eV narrower than measured on average, and it can be 1 eV narrower in an ionic crystal."], "values": {"band_gap_eV": 0.78, "gap_type": "direct", "valence_top_at": "Γ", "conduction_bottom_at": "Γ", "least_direct_gap_eV": 0.78, "band_gap_with_spin_orbit_eV": 0.64, "gap_type_with_spin_orbit": "indirect", "least_direct_gap_with_spin_orbit_eV": 0.68}, "structure": {"cell": {"a": 4.381, "c": 12.975}, "sites": [["K", "2b", "1/3", "2/3", 0], ["Sn", "2a", 0, 0, 0.2009], ["Sb", "2b", "1/3", "2/3", 0.3106]], "relaxed_in": "r²SCAN+rVV10", "starting_structure": "a measured one from the Crystallography Open Database"}, "measured": ["The measured optical gap is 0.54 eV, from a Tauc plot for an indirect gap, at an unstated temperature, by diffuse reflectance, taken here to be of the form with space group P6_3mc (Arguilla et al., Journal of Materials Chemistry C, 2017).", "A measured optical gap includes the effect of vibrations, which usually narrow it, by as much as 1 eV in the widest gaps. The exciton's binding lowers it too, and only some calculations include that. It can lie above a calculated one where the gap is indirect or forbidden, or where it is read from a Tauc plot, which depends on the kind of transition that is assumed."], "ground_state": {"method": "r²SCAN+rVV10", "program": "dft", "energy_above_hull_meV_per_atom": 0, "band_gap_eV": 0.58, "band_gap_with_spin_orbit_eV": 0.46, "magnetic_order": "none"}, "notes_on_the_results": {"on_the_method": {"known_error": "In our tests on 27 semiconductors to which it gave under 1 eV, HSE06 missed the measured gap by 0.2 eV on average."}}, "run_times": {"this_property": ["HSE06 single point with band energies, 2 runs (6 atoms): 20 s (32 k-points, bands at 2 k-points) and 35 s (108 k-points, bands at 4 k-points) on 16 vCPUs (AMD EPYC).", "HSE06+SOC single point with band energies (6 atoms, 32 k-points, bands at 2 k-points): 2.0 min on 16 vCPUs (AMD EPYC).", "Together these used 46 vCPU-minutes."]}}